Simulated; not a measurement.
{"formula": "Pt7AlSn2", "space_group": "I4/mmm", "property": "optical response and colour of a metal", "method": {"name": "r²SCAN", "program": "dft", "known_error": "In our tests on 21 metals, its reflectance near 633 nm missed the measured one by 4 percentage points in the median, but by 19 to 28 in copper, TiN and AuAl₂, and in an earlier test by 38 in VN."}, "notes": ["The spectrum is that of independent particles, without local fields or spin–orbit coupling. The free electrons' damping isn't calculated, but taken as 0.1 eV. The transitions between bands are smeared by 0.1 eV, and their lifetimes, which would smooth peaks and dips, are left out.", "A reflectance is a flat surface's at normal incidence, and the colour is that of its mirror reflection in daylight. They and ε are means over polarisations. The film is free-standing and has that mean ε, and the sunlight is AM1.5G. The sphere is far smaller than the wavelength, and a value for a range is a mean over photon energy.", "The lowest plasmon is taken as the first energy at which ε₁ rises through zero with an ε₂ under 2, or under 5 if that zero is sharp."], "structure": {"cell": {"a": 3.939, "c": 22.568}, "sites": [["Pt", "2a", 0, 0, 0], ["Pt", "4d", 0, 0.5, 0.25], ["Pt", "8g", 0, 0.5, 0.0842], ["Al", "2b", 0, 0, 0.5], ["Sn", "4e", 0, 0, 0.1678]], "relaxed_in": "r²SCAN", "starting_structure": "a guess, made by putting other elements into a known structure and scaling its cell"}, "values": {"unscreened_plasma_energy_of_free_electrons_eV": 5.15, "least_unscreened_plasma_energy_over_polarisations_eV": 4.43, "polarisation_of_plasmon_and_onset": "across c", "lowest_plasmon_eV": null, "interband_onset_eV": null, "reflectance_percent": {"450 nm": 58, "550 nm": 58, "633 nm": 60, "650 nm": 60}, "permittivity_at_633_nm": {"ε1": -4.3, "ε2": 22}, "interband_ε2": {"0.5 eV": 118, "0.75 eV": 54, "1 eV": 21, "1.25 eV": 20, "1.5 eV": 21, "2 eV": 21, "3 eV": 14, "5 eV": 6.9}, "plasmonic_quality_−ε1/ε2_at_633_nm": 0.19, "colour_CIELAB": {"L*": 81, "a*": 0, "b*": 0, "C*": 0}, "sunlight_absorbed_by_an_opaque_piece_percent": 36, "daylight_through_a_10_nm_film_percent": 21, "width_of_hyperbolic_range_eV": 0.0, "absorption_of_a_small_sphere_in_water_um2_per_um3": {"400 to 700 nm": 14, "700 to 1350 nm": 5.5}, "mean_interband_ε2_from_800_to_2500_nm": 40}, "ground_state": {"method": "r²SCAN", "program": "dft", "energy_above_hull_meV_per_atom": 66, "magnetic_order": "none"}, "notes_on_the_results": {"notes": ["The free electrons' plasma energy is 5.15 eV (5.5 across c and 4.4 along c). The plasmon is given for light polarised across c, where the crystal conducts best. That polarisation's ε₁ first rises through zero at 1.44 eV, but with an ε₂ of 17 that is too damped to count as a plasmon. That polarisation has no plasmon up to 24 eV.", "Up to 8 eV, the mean ε₂ of the transitions between bands has a local peak of 27 at 1.7 eV. For light polarised across c, the ε₂ of the transitions between bands is already over 1 at 0.3 eV, the lowest energy that is looked at, so no onset is given.", "At 633 nm, depending on the polarisation, it reflects 57% across c and 66% along c, a contrast of 9 points.", "Between 0.5 and 5 eV, a small sphere of it in water absorbs with its most prominent peak at 1.41 eV, where its cross-section for each volume is 7.5 μm² per μm³ and ε is −1.1 + 17i for the polarisation that absorbs most. By 5 eV that cross-section has risen further, to 69. The sphere's plasmon needs ε₁ near −3.5 and a small ε₂.", "From 5.72 eV to 6.85 eV, ε₁ is negative for one polarisation and positive for another, and that is the widest of several such stretches. But to count as hyperbolic it has to be larger in size than ε₂ in both, and no such range is 0.05 eV wide. Within that stretch it comes nearest at 6.44 eV, where ε is −0.55 + 5.3i across c and 1.1 + 5.6i along c."]}, "run_times": {"this_property": ["r²SCAN single point with independent-particle optics (10 atoms, 324 k-points, 162-point k-mesh for the optics, 168 bands, k·p interpolation between the k-points): 2.6 min on 4 vCPUs (AMD EPYC)."]}}